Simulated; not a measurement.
{"formula": "MnAg4Au5", "space_group": "P4/mmm", "property": "magnetocrystalline anisotropy and orbital moments", "method": {"name": "r²SCAN with spin–orbit coupling, in the projected form, by second variation, summed by tetrahedra", "program": "dft", "known_error": "On 20 ferromagnetic metals in our tests, given their measured structures and orders, it had the measured easy direction for 16 and the anisotropy constant within a factor of two for 10, but another order can reverse its sign. r²SCAN has no unique form for spins that can tilt. On 60 random magnets with small cells, in the DFT code but with smearing, older PAW data and coarser k-meshes, the spin–orbit part in its multicollinear form, which we trust less, differed from the projected form's by a median of 21%, and had the other sign for 6. In the projected form, second variation came within 10% of self-consistent runs for 56 of the 58 of those that had both."}, "notes": ["These values belong to the calculated collinear order, which may well not be the real one, and another order would have others.", "With so heavy an element, second variation can be a third off a self-consistent result.", "The anisotropy is for 0 K, and includes the dipolar energy. We haven't tested the orbital moments against measurements.", "An element's sites are numbered as they come in the structure.", "The remaining notes are on the crystal's structure and ground state.", "r²SCAN can give a metal moments that are too large, or that the real one lacks, and can choose the wrong order."], "caution": "The crystal's structure or ground state is in some doubt; see the notes after the results.", "structure": {"cell": {"a": 3.436, "c": 14.712}, "sites": [["Mn", "1a", 0, 0, 0], ["Ag", "2g", 0, 0, 0.1986], ["Ag", "2g", 0, 0, 0.3995], ["Au", "1d", 0.5, 0.5, 0.5], ["Au", "2h", 0.5, 0.5, 0.0961], ["Au", "2h", 0.5, 0.5, 0.2988]], "relaxed_in": "r²SCAN", "starting_structure": "a calculated one from the Alexandria database"}, "values": {"anisotropy_constant_MJ_per_m3": -2.34, "anisotropy_energy_meV_per_magnetic_atom": -2.5, "easy_plane_at_right_angles_to": "c", "direction_is_clear_of_the_k_point_error": true, "orbital_moments_μB": {"spins along c": {"Mn": 0.002, "Au2": 0.019}, "spins along a": {"Mn": -0.005, "Au2": 0.023}}}, "ground_state": {"method": "r²SCAN", "program": "dft", "energy_above_hull_meV_per_atom": 37, "magnetic_order": "antiferromagnetic"}, "notes_on_the_results": {"notes": ["In the calculated order, spins are parallel out to 14.58 Å, and opposed in all of the Mn–Mn pairs at 14.71 Å and in all at 15.11 Å. The real crystal's pattern can be another.", "Spin–orbit coupling is added to the collinear state by second variation. In r²SCAN the spin moments within atomic spheres are Mn ±4.28, Au2 ±0.05 μB.", "The spins lie in the plane at right angles to c. Along c they cost 2.54 meV per magnetic atom more, so K = −2.34 MJ/m³, to within about 0.10 from the k-points and how they are summed.", "In meV per magnetic atom, the energy along a less that along c is made of −2.19 from spin–orbit coupling in second variation with smearing, −0.18 from removing the smearing and −0.17 from the dipolar fields between the atoms (without a sample's shape). Half the change in each element's spin–orbit energy is Mn +0.07, Ag +0.19, Au −2.03. That splits what two elements cause together equally between them, and would add up to the first part if second order were exact.", "Orbital moments are means over a site's atoms, projected on orthogonalised (Löwdin) atomic orbitals, in second variation, and positive where parallel to the atom's spin.", "The dipolar part is summed over the spin density of the run without spin–orbit coupling. It leaves out each atom's field on itself, taking an atom to be all the points that lie nearest to it.", "In its projected form, r²SCAN sees the spin density only along the direction that is being tested, so a tilt of the spins away from that direction has no exchange field.", "The finest k-mesh has 1,296 points. The directions' energies are summed on it by tetrahedra, which have no smearing but converge more slowly with the k-mesh. The density, the spin and orbital moments and the elements' shares have a Gaussian smearing of 0.1 eV. The PAW data and the cutoff, of 528 eV, are the defaults of the DFT code.", "The remaining notes are on the crystal's structure and ground state.", "Started from a learned potential's guess instead, DFT relaxes the crystal into another form, with space group P4/mmm and 17.19 Å³ per atom, which is 22 meV per atom lower, and which the energy above the hull doesn't count."]}, "run_times": {"this_property": ["r²SCAN single point (20 atoms, 162 k-points, spin-polarised): 37 s on 8 vCPUs (Intel Xeon).", "NumPy and SciPy, dipolar sum over the spin density: 11 s on 8 vCPUs (Intel Xeon).", "r²SCAN single point with force-theorem magnetic anisotropy, continued from the converged state, 2 runs (20 atoms, 162 k-points, spin-polarised): 3.0 min and 9.6 min (1,296-point k-mesh for the non-self-consistent bands) on 8 vCPUs (Intel Xeon).", "Together these used 1.8 vCPU-hours."]}}